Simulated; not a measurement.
{"fragment": "Sc(cyclo[CCHCHCHCH])CpCl", "formula": "ScC10H9Cl", "abbreviations": {"Cp": "cyclopentadienyl, C5H5"}, "face": "ScSi(010)", "about": "Part of a network of reactions for the thermal atomic layer deposition of ScSi on itself. The slab was cut from the crystal at rev-vdW-DF2's lattice (a = 3.975, b = 9.870, c = 3.658 Å), and is 7.6 Å thick, with its lowest 50% of atoms held and Sc and Si outermost. In rev-vdW-DF2 it had the lowest surface energy of 26 endings of 9 low-index faces that aren't polar, each in its smallest cell, at chemical potentials midway between those of the film's equilibria with its two neighbouring solids. In rev-vdW-DF2's tests of this slab with Cl, CO and an adatom, a finer k-mesh than the energies' moved an energy of adsorption by up to 0.01 eV (0.6%), a wider cell (where the site was the same) by 0.007 eV (0.3%), and more held layers by 0.02 eV (1.1%), where the percentages are of those energies' mean size. Its low work function can bring the program's warning of density in the vacuum, but 7.5 Å more vacuum moved the energies of HN(CH₃)₂, CH₃ and Br by at most 0.001 eV (0.1% of their binding).", "method": "Plane-wave PAW DFT. rev-vdW-DF2 made the structures and vibrations, from starts that learned potentials proposed, and r²SCAN+rVV10, optB88-vdW and RPBE are single points on those structures. optB88-vdW is close kin to rev-vdW-DF2, so their agreement shows little, and RPBE has no dispersion, so it binds large fragments too weakly. A star marks what is adsorbed. Each fragment is alone in its cell on a clean face, where a film that grows is crowded and rough. Energies are electronic, with no zero-point energy unless they say so. The slab is Sc44Si44, with its lowest 44 atoms held, in a cell of 1.60 nm² by 27.5 Å, with a dipole correction. Its k-mesh is 2×2 shifted for structures and 2×2 shifted for energies, which are extrapolated from a Gaussian smearing of 0.2 eV. Each energy had a search for lower electronic states. rev-vdW-DF2's also tested for a magnet, and the other methods have spin only where it found one. Free molecules and solids were relaxed in rev-vdW-DF2 too, in cells and meshes of their own, and each method has one cutoff for them and the slab. Atoms count as bonded within 1.22 times the sum of their covalent radii plus 0.1 Å, and hollows of different stacking aren't told apart. Wavenumbers are with the slab held still, so by the reduced mass the stretch of a bond to one of its atoms is too low, by up to about half where that atom is much the lighter.", "search": "The learned potential PET-MAD relaxed 112 starts, which were made by docking it at random sites. It then tried 96 changes to the lowest. Another learned potential relaxed 144 more starts. DFT relaxed 4 of the proposed structures.", "known_errors": ["Against 9 binding energies of H, O and small molecules on Ru, Rh and Ir, derived from measurements, the mean absolute error was 0.33 eV (29% of the mean size) in rev-vdW-DF2, 0.49 (43%) in r²SCAN+rVV10, 0.33 (29%) in optB88-vdW and 0.29 (25%) in RPBE. In rev-vdW-DF2, all of them were too strong. RPBE's error is mostly that of NH₃ and two alkanes, which it binds too weakly or not at all. In rev-vdW-DF2, 7 differences between them of over 0.2 eV (0.61 on average) were 25% off, and 100% had the right sign. So rev-vdW-DF2 missed our pass mark (0.2 eV and 25%, with differences under 50% off and 85% right in sign). Trends between faces are barely tested. No measured case had a halogen, a precursor or a large ligand, or was on Mo or a compound.", "In all 26 whole reactions that were checked against tabulated enthalpies (of metal halides, carbonyls and RuO₄), all four methods put the way from the gaseous precursor to the film too far uphill, by a mean 1.6 to 1.9 eV a molecule (47% to 57% of the mean size). Their spread doesn't show this error, and how it's shared among the steps is unknown.", "A random 75 early fragments were searched again, about three times as hard and from another seed. In rev-vdW-DF2 that found a state over 0.1 eV lower (3% of a mean formation energy) in 6 of them, by at most 0.8 eV. The larger ones among them had had about 50 to 65 starts on PET-MAD, where later ones have 112."], "first_starts_that_became_something_else_on_PET-MAD": {"Sc(cyclo[CCHCHCHCH])Cl* + (Cp)*": 1, "Sc(cyclo[CCHCHCHCH])(Cp)* + Cl*": 1, "Sc([CH]1[CH][CH][C]([CH]2[CH][CH][CH][CH]2)[CH]1)Cl*": 1}, "formation_energy_eV": {"reaction": "Sc(solid) + 10 CH4(g) + HCl(g) → Sc(cyclo[CCHCHCHCH])CpCl* + 16 H2(g)", "rev-vdW-DF2": 5.01, "r²SCAN+rVV10": 6.09, "optB88-vdW": 4.72, "RPBE": 8.37, "range": "3.65 eV, 60% of their mean size (1.37 eV without RPBE)", "signs": "agree"}, "in_rev-vdW-DF2": {"bonded": "Sc to 3 Sc and 1 Si; C to 1 Sc (×4); C to 2 Sc; H to 1 Sc; Cl to 1 Sc", "bonds_to_the_slab_Å": {"Sc1–Si(s)": [2.98], "Sc1–Sc(s)": [3.35, 3.59, 3.61], "C4–Sc(s)": [2.65], "C6–Sc(s)": [2.63], "C12–Sc(s)": [2.29, 2.36], "C13–Sc(s)": [2.53], "H14–Sc(s)": [2.28], "C19–Sc(s)": [2.61], "Cl21–Sc(s)": [2.49]}, "own_bonds_Å": {"Sc1–C2": 2.5, "Sc1–C4": 2.52, "C2–C4": 1.41, "Sc1–C6": 2.54, "C4–C6": 1.43, "Sc1–C8": 2.54, "C6–C8": 1.42, "Sc1–C10": 2.52, "C2–C10": 1.42, "C8–C10": 1.41, "Sc1–C12": 2.46, "Sc1–C13": 2.45, "C12–C13": 1.43, "Sc1–C15": 2.51, "C13–C15": 1.42, "Sc1–C17": 2.52, "C15–C17": 1.41, "Sc1–C19": 2.46, "C12–C19": 1.43, "C17–C19": 1.42, "Sc1–Cl21": 2.6}, "bader_charge_e": -1.22, "bader_charges_e": {"Sc1": 1.57, "C2": -0.13, "C4": -0.26, "C6": -0.27, "C8": -0.1, "C10": -0.13, "C12": -0.57, "C13": -0.25, "C15": -0.13, "C17": -0.11, "C19": -0.25, "Cl21": -0.76}, "work_function_eV": {"clean": 2.94, "with_it": 3.06}, "d_band_centre_of_the_bonded_atoms_when_clean_eV": 1.38, "largest_move_of_a_slab_atom_Å": 0.26, "wavenumbers_cm-1": "57 66 79 84 107 130 144 154 180 201 205 219 225 246 262 298 315 360 569 588 595 615 684 697 711 721 773 782 822 824 833 837 847 854 875 1004 1029 1033 1045 1063 1087 1090 1113 1118 1187 1265 1323 1352 1353 1364 1384 1422 1433 1447 2911 2923 2953 2963 3122 3127 3137 3144 3160", "poses_and_their_eV_above_it_on_the_structures_mesh": [["Sc to 3 Sc and 1 Si; C to 1 Sc (×4); C to 2 Sc; H to 1 Sc; Cl to 1 Sc", 0.0], ["Sc to 4 Sc and 1 Si; C to 1 Sc (×6); Cl to 1 Sc", 0.07]], "structure_Å": "Sc1 0.00 0.00 2.53; C2 -1.96 -0.87 3.82; H3 -1.97 -1.92 4.09; C4 -2.50 -0.33 2.63; H5 -3.06 -0.92 1.89; C6 -2.30 1.09 2.66; H7 -2.70 1.84 1.96; C8 -1.64 1.40 3.87; H9 -1.33 2.40 4.18; C10 -1.43 0.21 4.59; H11 -0.95 0.12 5.56; C12 1.65 -1.67 1.78; C13 2.35 -0.71 2.58; H14 3.07 0.05 2.24; C15 1.92 -0.79 3.93; H16 2.28 -0.19 4.76; C17 0.94 -1.81 4.00; H18 0.43 -2.14 4.90; C19 0.77 -2.33 2.69; H20 0.08 -3.17 2.46; Cl21 1.06 2.38 2.59; Si(s) 0.33 -0.03 -0.43; Sc(s) 0.27 -2.68 0.15; Sc(s) 0.73 2.60 0.13; Sc(s) -2.27 0.44 0.10; Sc(s) 2.92 -0.75 0.11"}, "run_times": ["a search for a fragment's poses with the learned potential PET-MAD (109 atoms): 1,086 s on 16 vCPUs (AMD EPYC).", "relaxations with a learned potential, and not DFT (109 atoms): 42 s on one shared H100.", "rev-vdW-DF2 relaxation of a slab, 5 runs (88 to 109 atoms): 95 to 740 s each on 16 vCPUs (AMD EPYC, Intel Xeon).", "rev-vdW-DF2 single point on a slab, with a search for lower electronic states, 4 runs (88 to 109 atoms): 34 to 303 s each on 16 vCPUs (AMD EPYC).", "r²SCAN+rVV10 single point on a slab, with a search for lower electronic states, 2 runs (88 to 109 atoms): 173 to 227 s each on 16 vCPUs (Intel Xeon).", "optB88-vdW single point on a slab, with a search for lower electronic states, 2 runs (88 to 109 atoms): 49 to 146 s each on 16 vCPUs (AMD EPYC, Intel Xeon).", "RPBE single point on a slab, with a search for lower electronic states, 2 runs (88 to 109 atoms): 46 to 48 s each on 16 vCPUs (AMD EPYC, Intel Xeon).", "rev-vdW-DF2 force constants of an adsorbate by finite differences in the DFT code, 4 runs (109 atoms): 709 to 1,408 s each on 16 vCPUs (AMD EPYC, Intel Xeon)."]}